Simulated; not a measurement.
{"formula": "BaSnV2O8", "space_group": "C2/m", "property": "orbital make-up of the electronic states", "method": {"name": "r²SCAN, with Löwdin's projections of the states", "program": "our DFT code", "known_error": "In our tests on 61 crystals, our DFT code and VASP agreed within 0.05 eV on a centre and 1 point on a share nine times in ten, but another choice of orbitals often changes a share by 10 to 60% of itself, and typically moves a centre by 0.1 eV, or by 0.3 for an early metal's d and 0.7 for a metal's p."}, "notes": ["Our DFT code projects the states on free atoms' orbitals, made orthogonal by Löwdin's method, and our own script averages over energy, so counts and shares are approximate.", "A shell's centre is the mean energy of the middle 80% of its filled states, over all its element's atoms, and its marks are the means around their 10% and 90% points. Its count includes its share of the bonds, so a formally empty shell has one too.", "What a shell has below the lowest energy that is counted, as in the 2s bands of N, O and F, is left out, so its count can be short.", "Energies are from the valence-band top, and states are counted down to −12 eV, or −17 for Ba 5p and Sn 5s. A shell may have gaps between its marks, so its centre is a mean and needn't be a level. Weight in a distant band can pull a mark far out, and the centre too.", "The shares of the highest filled and the lowest empty state are means over any states that are degenerate with them. Those within 0.3 eV can differ, since a flatter band nearby can outweigh that state.", "The rest of the states lies in shells that aren't named, such as most elements' outer s, or in no orbital, as between the atoms. Most metals' empty p shells aren't projected on, so their neighbours' counts and shares take in part of that weight.", "The empty d shell of Ba is projected on for the shares, and not for the counts.", "The d shell of Ba is wide enough to take in part of the neighbours' states, so its weight in the filled states can be too high.", "These states are calculated without spin–orbit coupling, which would split Ba 5p and Sn 5p.", "The remaining notes are on the crystal's structure and ground state.", "In our tests on thirteen oxides of pentavalent V, the gap in r²SCAN was from 13% narrower than the measured one to 30% wider, and more often wider."], "structure": {"cell": {"a": 8.68, "b": 5.67, "c": 7.754, "beta": 93.83}, "sites": [["Ba", "2a", 0, 0, 0], ["Sn", "2c", 0, 0, 0.5], ["V", "4i", 0.3736, 0, 0.7109], ["O", "4i", 0.2324, 0, 0.55], ["O", "4i", 0.3087, 0, 0.9066], ["O", "8j", 0.0158, 0.2444, 0.3065]], "relaxed_in": "r²SCAN", "starting_structure": "a calculated one, made by putting other elements into a structure from the Materials Project or the Crystallography Open Database and relaxing it with the learned potential PET-OMat"}, "values": {"filled_shells": {"Ba 5p": {"electrons_per_atom": 5.9, "centre_eV": -10.03, "lower_mark_eV": -10.1, "upper_mark_eV": -9.5}, "Sn 5s": {"electrons_per_atom": 0.6, "centre_eV": -6.28, "lower_mark_eV": -6.3, "upper_mark_eV": -5.4}, "Sn 5p": {"electrons_per_atom": 0.8, "centre_eV": -3.99, "lower_mark_eV": -4.3, "upper_mark_eV": -2.1}, "V 3d": {"electrons_per_atom": 2.9, "centre_eV": -2.78, "lower_mark_eV": -4.3, "upper_mark_eV": -1.8}, "O 2p": {"electrons_per_atom": 4.9, "centre_eV": -1.83, "lower_mark_eV": -4.0, "upper_mark_eV": -0.4}}, "shares_within_0.3_eV_of_the_valence_band_top_percent": {"O 2p": 98, "V 3d": 1, "the rest": 1}, "shares_within_0.3_eV_of_the_conduction_band_bottom_percent": {"V 3d": 63, "O 2p": 19, "Sn 5s": 10, "Sn 5p": 1, "Ba 5d": 1, "the rest": 6}, "shares_of_the_highest_filled_state_percent": {"O 2p": 99, "the rest": 1}, "shares_of_the_lowest_empty_state_percent": {"V 3d": 64, "O 2p": 17, "Sn 5s": 11, "Sn 5p": 2, "the rest": 6}}, "ground_state": {"method": "r²SCAN", "program": "our DFT code", "energy_above_hull_meV_per_atom": 0, "magnetic_order": "none"}, "notes_on_the_results": {"notes": ["The highest energy at which Ba 5p holds most of the states is −9.89 eV, and the next band begins 3.50 eV above that."]}, "run_times": {"this_property": ["Our DFT code, r²SCAN single point with density of states, 2 runs (12 atoms, 144 k-points, 1,008-point k-mesh for the density of states): 22 s each on 16 vCPUs (AMD EPYC).", "Of these, the runs added for the analysis of the shells (methods run: r²SCAN) used 5.9 vCPU-minutes.", "Of these, the runs added for the analysis of the band edges (methods run: r²SCAN) used 5.9 vCPU-minutes.", "A calculation may also rest on runs that weren't added for it."]}}